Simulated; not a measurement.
{"formula": "InAsS3", "space_group": "Cmc2_1", "property": "point defect", "of": {"defect": "F on S's site", "site": ["S", "4a", 0, 0.4137, 0.3225]}, "method": {"name": "HSE06 supercell at one k-point, with the atoms held where r²SCAN+rVV10 left them after a search in PBEsol, and corrected for its size", "program": "VASP 6.6.1, with our DFT code for the band gap and the permittivities, and pydefect 0.10.1 for the correction"}, "notes": ["Charges from +1 to −1 were calculated, in a supercell of 50 atoms whose images lie 9.7 Å apart. There, at one mean-value k-point, away from Γ, VASP relaxed 13 defect structures with PBEsol, and then, with r²SCAN+rVV10, the best at each charge that the defect held. A relaxation stops, often at its first step in the second functional, once it is predicted to gain under 4 meV more in the first or 8 meV in the second, and that gain is counted. One that runs out of steps may have up to 50 meV left. The size correction (after Kumagai and Oba) uses a static permittivity of 8 to 96 by axis. Of three sites it is on the one that is lowest at a charge of +1, by 0.29 and 0.38 eV in PBEsol. Its other charges were started only there, and on another site its levels may differ.", "Only the nearest neighbours are listed, so longer bonds may be left out.", "The remaining notes are on the crystal's structure and ground state.", "The gap in r²SCAN+rVV10 is typically 20 to 30% too narrow, by our tests."], "structure": {"cell": {"a": 3.692, "b": 18.704, "c": 6.313}, "sites": [["In", "4a", 0, 0.164, 0], ["As", "4a", 0, 0.3546, 0.001], ["S", "4a", 0, 0.0803, 0.3419], ["S", "4a", 0, 0.2505, 0.6501], ["S", "4a", 0, 0.4137, 0.3225]], "relaxed_in": "r²SCAN+rVV10", "starting_structure": "a calculated one from the Alexandria database"}, "values": {"host_band_gap_eV": 1.5, "stable_charges": [1, -1], "transition_levels": [{"charges": "+1/-1", "above_valence_band_eV": 1.06, "below_conduction_band_eV": 0.43}]}, "ground_state": {"method": "r²SCAN+rVV10", "program": "our DFT code", "energy_above_hull_meV_per_atom": 40, "magnetic_order": "none"}, "notes_on_the_results": {"notes": ["VASP then ran HSE06 on three of the defect's structures and on the perfect cell, with the atoms held. Those are the states that were stable in r²SCAN or might become so, and the hybrid hasn't tested any other charge. The valence-band top is the perfect cell's highest level, moved by r²SCAN's step from its k-point to the true top, and the gap of 1.5 eV is HSE06's by our DFT code.", "As the Fermi level rises through the gap, the defect's charge goes from +1 to −1. (+1/−1) lies 1.06 eV above the valence-band top and 0.43 eV below the conduction-band bottom. It takes more than one electron at once (negative U), and there the charge 0 lies 0.43 eV higher by a hydrogen-like estimate.", "Counting from the valence-band top, the study from r²SCAN+rVV10's energies, in the same gap, has (+1/−1) at 1.03 eV.", "At a charge of +1, it has 2 In at 2.17 to 2.20 Å, where S had 1 As at 2.31 Å and 2 In at 2.60 Å (of which 1 As is now 2.80 Å away), and lies 0.7 Å off the site. At a charge of −1, it has 2 In at 2.20 Å, where S had 1 As at 2.31 Å and 2 In at 2.60 Å (of which 1 As is now 2.84 Å away), and lies 0.7 Å off the site."], "on_the_method": {"known_error": "Twenty donors' levels were 0.13 eV from measured ones on average, but the eight deeper than 0.1 eV were 0.3 off and the worst 1.2."}}, "run_times": {"this_property": ["Our DFT code, r²SCAN single point, 2 runs (10 atoms): 10 s (40 k-points) and 15 s (200 k-points) on 4 vCPUs (AMD EPYC).", "Our DFT code, r²SCAN single point with band energies, 3 runs (10 atoms, 40 k-points): from 10 s (bands at 8 k-points) to 21 s (bands at 63 k-points) on 4 vCPUs (AMD EPYC), summing to 45 s.", "Our DFT code, HSE06 single point with band energies (10 atoms, 100 k-points, bands at 2 k-points): 2.2 min on 16 vCPUs (Intel Xeon).", "Our DFT code, r²SCAN single point with band energies (10 atoms, 135 k-points, bands at 4 k-points): 17 s on 4 vCPUs (Intel Xeon).", "Our DFT code, r²SCAN DFPT Γ-point phonons, permittivity and Born charges with their ground state (10 atoms, 60 k-points, 240-point k-mesh for the density and further k-points of its own for the field's response): 67 s on 16 vCPUs (Intel Xeon).", "pydefect, finite-size charge corrections, 19 runs: 2 to 4 s each on 4 vCPUs, summing to 45 s.", "Its runs, timed or not, include those on the perfect crystal, and the semilocal search for the defect's structures."]}}